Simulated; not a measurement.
{"material": "amorphous Al₀.₇Si₀.₃O₁N₀.₄₃ on GaN", "family": "amorphous insulators on GaN and silicon carbide", "design": {"channel": "GaN", "host": "Al", "guest": "Si", "share": 0.3, "nitrogen": 0.3}, "what": "one periodic stack of amorphous Al₀.₇Si₀.₃O₁N₀.₄₃ and GaN(0001), with two interfaces", "formula": "Al37Ga120H18N145O59Si16", "method": "Quenched from the melt with the learned potential PET-MAD, and partly relaxed in r²SCAN with the channel's inner planes held. The barriers use this stack's line-up, HSE06 edges for the channel, and dielectric-dependent PBE0 edges for the vibrating glass. The channel is two mirrored halves, whose backs are capped with hydrogen and face each other across a gap.", "check_against_measurements": {"summary": "Barriers for holes were compared with 18 photoemission values from three groups, mostly of simple oxides on GaN. A change of insulator within one group's values was 0.63 eV off, against 1.03 eV for predicting no change, but among the metal oxides alone it was hardly better than predicting no change. Barriers for electrons failed the same check (1.6 eV off, no better than no change), and oxynitrides, the interface's own dipole and the other properties are unchecked.", "properties": {"barrier for holes": {"bar": "missed, with an error in a change of 0.63 eV, where 0.5 was allowed and predicting no change gives 1.03", "least_change_taken_as_resolved": "0.65 eV"}}, "failed": {"barrier for electrons": "an error in a change of 1.63 eV, against a bar of 0.50 and 1.60 for predicting no change"}}, "known_limit": "Against 12 measured cases on GaN and SiC, ten of this method's conduction edges were within about 0.8 eV, as often high as low. MgO's was about 3 eV too low, and that of an oxide of Al and Ti 1.5 eV too high. So a change in the barrier for electrons between insulators was no better than predicting none.", "caveats": ["By our own rule, a cell is partly crystallised if its cations' strongest Bragg peak is over half a perfect crystal's. Glassy ones have 0.15 to 0.4 of it, and some lie between.", "The hybrid's gaps of these glasses can miss those of real films by about 2 eV either way. Silica's is 9.9 eV against a measured 8.9 (Afanas'ev and Stesmans, 2000), and MgO's barriers on GaN are 2.3 eV for holes and 0.1 for electrons, against a measured 1.2 and 2.8 (Supardan and colleagues, 2019)."], "against_photoemission": "This very pair wasn't compared. In the check's Al₂O₃ on GaN, the insulator's conduction edge over the channel's valence edge is 0.13 eV above the median of 3 series of measurements (whose values span 0.8 eV), and the barrier for holes is within 0.1 eV of the median of 2 series of measurements (whose values span 0.8 eV). Nitrogen moves the valence edge, and this design may miss by another amount.", "quench_ps": 13.8, "partly_crystallised": false, "strongest_bragg_peak_of_the_cations": 0.245, "barriers_ev": {"electrons": 3.83, "holes": -0.868}, "r2scan_gap_at_one_k_point_ev": 0.093, "largest_force_left_ev_angstrom": 0.151, "structure_from_learned_potential": {"lattice_angstrom": [[9.567, 5.524, 0.0], [-9.567, 5.524, 0.0], [0.0, 0.0, 46.75]], "sites_fractional": [["Ga", 0.0007, 0.5054, 0.5982], ["Ga", 0.1766, 0.836, 0.6015], ["Ga", 0.0085, 0.0079, 0.5993], ["Ga", 0.165, 0.3341, 0.5986], ["Ga", 0.3301, 0.6625, 0.6027], ["Ga", 0.3396, 0.1702, 0.6028], ["Ga", 0.506, 0.5096, 0.6022], ["Ga", 0.6675, 0.8406, 0.6025], ["Ga", 0.5017, 0.0, 0.5983], ["Ga", 0.6652, 0.3358, 0.5926], ["Ga", 0.835, 0.6766, 0.6005], ["Ga", 0.8363, 0.1713, 0.598], ["N", 0.1687, 0.6685, 0.5861], ["N", 0.3372, 0.004, 0.5863], ["N", 0.1744, 0.1721, 0.5863], ["N", 0.3346, 0.4994, 0.587], ["N", 0.4967, 0.831, 0.5865], ["N", 0.5011, 0.3403, 0.5862], ["N", 0.6702, 0.6763, 0.5868], ["N", 0.8378, 0.0043, 0.5872], ["N", 0.6683, 0.1695, 0.5854], ["N", 0.8324, 0.5061, 0.5867], ["N", 0.0068, 0.8378, 0.5873], ["N", 0.9994, 0.3374, 0.5853], ["Ga", 0.1687, 0.6681, 0.5446], ["Ga", 0.3331, 0.0004, 0.5448], ["Ga", 0.1681, 0.1674, 0.5446], ["Ga", 0.334, 0.5007, 0.5451], ["Ga", 0.4991, 0.8317, 0.545], ["Ga", 0.4973, 0.3341, 0.5441], ["Ga", 0.6667, 0.668, 0.5451], ["Ga", 0.8333, 0.999, 0.5448], ["Ga", 0.6664, 0.1653, 0.5431], ["Ga", 0.8349, 0.5027, 0.5437], ["Ga", 0.0016, 0.834, 0.5451], ["Ga", 0.0004, 0.3338, 0.5437], ["N", 0.0, 0.5, 0.5309], ["N", 0.1667, 0.8333, 0.5309], ["N", 0.0, 0.0, 0.5309], ["N", 0.1667, 0.3333, 0.5309], ["N", 0.3333, 0.6667, 0.5309], ["N", 0.3333, 0.1667, 0.5309], ["N", 0.5, 0.5, 0.5309], ["N", 0.6667, 0.8333, 0.5309], ["N", 0.5, 0.0, 0.5309], ["N", 0.6667, 0.3333, 0.5309], ["N", 0.8333, 0.6667, 0.5309], ["N", 0.8333, 0.1667, 0.5309], ["Ga", 0.0, 0.5, 0.489], ["Ga", 0.1667, 0.8333, 0.489], ["Ga", 0.0, 0.0, 0.489], ["Ga", 0.1667, 0.3333, 0.489], ["Ga", 0.3333, 0.6667, 0.489], ["Ga", 0.3333, 0.1667, 0.489], ["Ga", 0.5, 0.5, 0.489], ["Ga", 0.6667, 0.8333, 0.489], ["Ga", 0.5, 0.0, 0.489], ["Ga", 0.6667, 0.3333, 0.489], ["Ga", 0.8333, 0.6667, 0.489], ["Ga", 0.8333, 0.1667, 0.489], ["N", 0.1667, 0.6667, 0.4754], ["N", 0.3333, 1.0, 0.4754], ["N", 0.1667, 0.1667, 0.4754], ["N", 0.3333, 0.5, 0.4754], ["N", 0.5, 0.8333, 0.4754], ["N", 0.5, 0.3333, 0.4754], ["N", 0.6667, 0.6667, 0.4754], ["N", 0.8333, 1.0, 0.4754], ["N", 0.6667, 0.1667, 0.4754], ["N", 0.8333, 0.5, 0.4754], ["N", 0.0, 0.8333, 0.4754], ["N", 1.0, 0.3333, 0.4754], ["Ga", 0.1667, 0.6667, 0.4335], ["Ga", 0.3333, 1.0, 0.4335], ["Ga", 0.1667, 0.1667, 0.4335], ["Ga", 0.3333, 0.5, 0.4335], ["Ga", 0.5, 0.8333, 0.4335], ["Ga", 0.5, 0.3333, 0.4335], ["Ga", 0.6667, 0.6667, 0.4335], ["Ga", 0.8333, 1.0, 0.4335], ["Ga", 0.6667, 0.1667, 0.4335], ["Ga", 0.8333, 0.5, 0.4335], ["Ga", 0.0, 0.8333, 0.4335], ["Ga", 1.0, 0.3333, 0.4335], ["N", 0.0, 0.5, 0.4198], ["N", 0.1667, 0.8333, 0.4198], ["N", 0.0, 0.0, 0.4198], ["N", 0.1667, 0.3333, 0.4198], ["N", 0.3333, 0.6667, 0.4198], ["N", 0.3333, 0.1667, 0.4198], ["N", 0.5, 0.5, 0.4198], ["N", 0.6667, 0.8333, 0.4198], ["N", 0.5, 0.0, 0.4198], ["N", 0.6667, 0.3333, 0.4198], ["N", 0.8333, 0.6667, 0.4198], ["N", 0.8333, 0.1667, 0.4198], ["Ga", 0.0, 0.5, 0.3779], ["Ga", 0.1667, 0.8333, 0.3779], ["Ga", 0.0, 0.0, 0.3779], ["Ga", 0.1667, 0.3333, 0.3779], ["Ga", 0.3333, 0.6667, 0.3779], ["Ga", 0.3333, 0.1667, 0.3779], ["Ga", 0.5, 0.5, 0.3779], ["Ga", 0.6667, 0.8333, 0.3779], ["Ga", 0.5, 0.0, 0.3779], ["Ga", 0.6667, 0.3333, 0.3779], ["Ga", 0.8333, 0.6667, 0.3779], ["Ga", 0.8333, 0.1667, 0.3779], ["N", 0.1667, 0.6667, 0.3642], ["N", 0.3333, 1.0, 0.3642], ["N", 0.1667, 0.1667, 0.3642], ["N", 0.3333, 0.5, 0.3642], ["N", 0.5, 0.8333, 0.3642], ["N", 0.5, 0.3333, 0.3642], ["N", 0.6667, 0.6667, 0.3642], ["N", 0.8333, 1.0, 0.3642], ["N", 0.6667, 0.1667, 0.3642], ["N", 0.8333, 0.5, 0.3642], ["N", 0.0, 0.8333, 0.3642], ["N", 1.0, 0.3333, 0.3642], ["H", 0.3333, 1.0, 0.3424], ["H", 0.1667, 0.1667, 0.3424], ["H", 0.3333, 0.5, 0.3424], ["H", 0.5, 0.8333, 0.3424], ["H", 0.6667, 0.6667, 0.3424], ["H", 0.6667, 0.1667, 0.3424], ["H", 0.8333, 0.5, 0.3424], ["H", 0.0, 0.8333, 0.3424], ["H", 1.0, 0.3333, 0.3424], ["Ga", 0.0026, 0.4981, 0.0002], ["Ga", 0.1723, 0.8387, 0.0025], ["Ga", 0.0057, 0.0069, 0.0036], ["Ga", 0.1696, 0.3337, 0.0012], ["Ga", 0.3353, 0.6666, 0.9984], ["Ga", 0.3409, 0.1698, 0.0014], ["Ga", 0.5063, 0.5013, 0.0019], ["Ga", 0.6655, 0.83, 0.0003], ["Ga", 0.5, 0.9995, 0.0014], ["Ga", 0.6771, 0.3352, 0.9991], ["Ga", 0.8342, 0.6704, 0.0031], ["Ga", 0.8319, 0.1629, 0.9988], ["N", 0.1696, 0.6676, 0.0123], ["N", 0.3369, 0.0027, 0.0155], ["N", 0.1746, 0.1722, 0.0151], ["N", 0.3377, 0.5024, 0.0129], ["N", 0.5005, 0.8314, 0.0129], ["N", 0.5086, 0.3362, 0.0139], ["N", 0.6675, 0.6688, 0.0153], ["N", 0.8315, 0.9965, 0.0131], ["N", 0.6663, 0.1648, 0.0142], ["N", 0.8404, 0.5053, 0.0137], ["N", 0.0035, 0.8358, 0.0146], ["N", 0.0015, 0.3313, 0.0139], ["Ga", 0.167, 0.6662, 0.0554], ["Ga", 0.3343, 0.0009, 0.0567], ["Ga", 0.1685, 0.1681, 0.0566], ["Ga", 0.3339, 0.5005, 0.0556], ["Ga", 0.4999, 0.8329, 0.0556], ["Ga", 0.5017, 0.3335, 0.0558], ["Ga", 0.6665, 0.6672, 0.0567], ["Ga", 0.8323, 1.0, 0.0557], ["Ga", 0.6667, 0.1667, 0.0556], ["Ga", 0.834, 0.4999, 0.0558], ["Ga", 0.0006, 0.8335, 0.0566], ["Ga", 0.9998, 0.3326, 0.0556], ["N", 0.0, 0.5, 0.0692], ["N", 0.1667, 0.8333, 0.0692], ["N", 0.0, 0.0, 0.0692], ["N", 0.1667, 0.3333, 0.0692], ["N", 0.3333, 0.6667, 0.0692], ["N", 0.3333, 0.1667, 0.0692], ["N", 0.5, 0.5, 0.0692], ["N", 0.6667, 0.8333, 0.0692], ["N", 0.5, 0.0, 0.0692], ["N", 0.6667, 0.3333, 0.0692], ["N", 0.8333, 0.6667, 0.0692], ["N", 0.8333, 0.1667, 0.0692], ["Ga", 0.0, 0.5, 0.1111], ["Ga", 0.1667, 0.8333, 0.1111], ["Ga", 0.0, 0.0, 0.1111], ["Ga", 0.1667, 0.3333, 0.1111], ["Ga", 0.3333, 0.6667, 0.1111], ["Ga", 0.3333, 0.1667, 0.1111], ["Ga", 0.5, 0.5, 0.1111], ["Ga", 0.6667, 0.8333, 0.1111], ["Ga", 0.5, 0.0, 0.1111], ["Ga", 0.6667, 0.3333, 0.1111], ["Ga", 0.8333, 0.6667, 0.1111], ["Ga", 0.8333, 0.1667, 0.1111], ["N", 0.1667, 0.6667, 0.1248], ["N", 0.3333, 1.0, 0.1248], ["N", 0.1667, 0.1667, 0.1248], ["N", 0.3333, 0.5, 0.1248], ["N", 0.5, 0.8333, 0.1248], ["N", 0.5, 0.3333, 0.1248], ["N", 0.6667, 0.6667, 0.1248], ["N", 0.8333, 1.0, 0.1248], ["N", 0.6667, 0.1667, 0.1248], ["N", 0.8333, 0.5, 0.1248], ["N", 0.0, 0.8333, 0.1248], ["N", 1.0, 0.3333, 0.1248], ["Ga", 0.1667, 0.6667, 0.1667], ["Ga", 0.3333, 1.0, 0.1667], ["Ga", 0.1667, 0.1667, 0.1667], ["Ga", 0.3333, 0.5, 0.1667], ["Ga", 0.5, 0.8333, 0.1667], ["Ga", 0.5, 0.3333, 0.1667], ["Ga", 0.6667, 0.6667, 0.1667], ["Ga", 0.8333, 1.0, 0.1667], ["Ga", 0.6667, 0.1667, 0.1667], ["Ga", 0.8333, 0.5, 0.1667], ["Ga", 0.0, 0.8333, 0.1667], ["Ga", 1.0, 0.3333, 0.1667], ["N", 0.0, 0.5, 0.1804], ["N", 0.1667, 0.8333, 0.1804], ["N", 0.0, 0.0, 0.1804], ["N", 0.1667, 0.3333, 0.1804], ["N", 0.3333, 0.6667, 0.1804], ["N", 0.3333, 0.1667, 0.1804], ["N", 0.5, 0.5, 0.1804], ["N", 0.6667, 0.8333, 0.1804], ["N", 0.5, 0.0, 0.1804], ["N", 0.6667, 0.3333, 0.1804], ["N", 0.8333, 0.6667, 0.1804], ["N", 0.8333, 0.1667, 0.1804], ["Ga", 0.0, 0.5, 0.2222], ["Ga", 0.1667, 0.8333, 0.2222], ["Ga", 0.0, 0.0, 0.2222], ["Ga", 0.1667, 0.3333, 0.2222], ["Ga", 0.3333, 0.6667, 0.2222], ["Ga", 0.3333, 0.1667, 0.2222], ["Ga", 0.5, 0.5, 0.2222], ["Ga", 0.6667, 0.8333, 0.2222], ["Ga", 0.5, 0.0, 0.2222], ["Ga", 0.6667, 0.3333, 0.2222], ["Ga", 0.8333, 0.6667, 0.2222], ["Ga", 0.8333, 0.1667, 0.2222], ["N", 0.1667, 0.6667, 0.2359], ["N", 0.3333, 1.0, 0.2359], ["N", 0.1667, 0.1667, 0.2359], ["N", 0.3333, 0.5, 0.2359], ["N", 0.5, 0.8333, 0.2359], ["N", 0.5, 0.3333, 0.2359], ["N", 0.6667, 0.6667, 0.2359], ["N", 0.8333, 1.0, 0.2359], ["N", 0.6667, 0.1667, 0.2359], ["N", 0.8333, 0.5, 0.2359], ["N", 0.0, 0.8333, 0.2359], ["N", 1.0, 0.3333, 0.2359], ["H", 0.3333, 1.0, 0.2577], ["H", 0.1667, 0.1667, 0.2577], ["H", 0.3333, 0.5, 0.2577], ["H", 0.5, 0.8333, 0.2577], ["H", 0.6667, 0.6667, 0.2577], ["H", 0.6667, 0.1667, 0.2577], ["H", 0.8333, 0.5, 0.2577], ["H", 0.0, 0.8333, 0.2577], ["H", 1.0, 0.3333, 0.2577], ["Al", 0.1531, 0.6427, 0.658], ["Si", 0.3324, 0.0028, 0.948], ["Al", 0.1746, 0.4848, 0.9438], ["O", 0.8764, 0.1372, 0.8147], ["Si", 0.5674, 0.5028, 0.8926], ["O", 0.8539, 0.7076, 0.6405], ["O", 0.4266, 0.0323, 0.6904], ["O", 0.8144, 0.1744, 0.6389], ["O", 0.9696, 0.1284, 0.6852], ["Al", 0.0018, 0.0844, 0.8872], ["N", 0.4464, 0.1797, 0.8296], ["Si", 0.8401, 0.3342, 0.9464], ["Si", 0.0695, 0.5185, 0.7821], ["O", 0.9946, 0.7368, 0.7379], ["O", 0.647, 0.2445, 0.7188], ["O", 0.1045, 0.6792, 0.6941], ["O", 0.5394, 0.7702, 0.8416], ["N", 0.7038, 0.3543, 0.9589], ["Si", 0.6255, 0.9031, 0.7442], ["N", 0.1193, 0.6397, 0.8104], ["O", 0.1822, 0.9765, 0.8592], ["Al", 0.5389, 0.3383, 0.9467], ["Al", 0.5366, 0.8464, 0.8095], ["Al", 0.0459, 0.2187, 0.8235], ["N", 0.8217, 0.1795, 0.9603], ["Al", 0.2558, 0.4646, 0.6682], ["O", 0.146, 0.1121, 0.9126], ["Al", 0.7327, 0.3734, 0.7925], ["O", 0.4329, 0.9423, 0.963], ["N", 0.5269, 0.5306, 0.6424], ["Si", 0.7875, 0.116, 0.9257], ["Si", 0.5152, 0.627, 0.7122], ["O", 0.6175, 0.9949, 0.9235], ["N", 0.2726, 0.5467, 0.8496], ["O", 0.432, 0.7822, 0.9013], ["O", 0.4335, 0.5268, 0.8859], ["O", 0.1742, 0.8827, 0.9629], ["O", 0.9977, 0.4971, 0.6378], ["O", 0.2149, 0.9411, 0.7872], ["O", 0.9977, 0.8192, 0.9164], ["N", 0.6762, 0.9109, 0.7793], ["O", 0.3904, 0.595, 0.6903], ["O", 0.6289, 0.4753, 0.8638], ["N", 0.3512, 0.006, 0.9131], ["O", 0.5502, 0.9922, 0.7363], ["Al", 0.5877, 0.5314, 0.7653], ["Al", 0.5054, 0.6868, 0.6562], ["N", 0.1154, 0.409, 0.8064], ["O", 0.9204, 0.918, 0.8717], ["Al", 0.4835, 0.8116, 0.9391], ["N", 0.3724, 0.3737, 0.8314], ["O", 0.8306, 0.7329, 0.9645], ["Al", 0.5539, 0.3767, 0.8311], ["O", 0.0464, 0.0162, 0.6392], ["Si", 0.4785, 0.049, 0.837], ["Al", 0.8279, 0.8834, 0.7632], ["Al", 0.8066, 0.3018, 0.7427], ["O", 0.7568, 0.6977, 0.7687], ["Al", 0.7378, 0.0944, 0.794], ["Si", 0.9925, 0.7323, 0.704], ["O", 0.0399, 0.0274, 0.9646], ["Al", 0.705, 0.601, 0.6661], ["O", 0.563, 0.5127, 0.9625], ["Al", 0.4829, 0.9701, 0.8971], ["O", 0.0309, 0.8742, 0.6878], ["O", 0.3481, 0.8903, 0.8346], ["O", 0.879, 0.2013, 0.7319], ["O", 0.4926, 0.5057, 0.733], ["Al", 0.7233, 0.4325, 0.7084], ["Al", 0.0052, 0.3579, 0.8864], ["Si", 0.2984, 0.1878, 0.8355], ["Al", 0.3528, 0.6477, 0.7617], ["N", 0.7736, 0.9295, 0.7279], ["N", 0.9017, 0.4815, 0.7747], ["Al", 0.3211, 0.4817, 0.8125], ["N", 0.3143, 0.6324, 0.6431], ["O", 0.5513, 0.0695, 0.868], ["Al", 0.365, 0.0118, 0.6552], ["Al", 0.1833, 0.1773, 0.9471], ["N", 0.6478, 0.8638, 0.6422], ["Al", 0.977, 0.3374, 0.6546], ["O", 0.638, 0.6919, 0.6882], ["O", 0.992, 0.4637, 0.8576], ["O", 0.8341, 0.613, 0.6926], ["N", 0.0705, 0.252, 0.8661], ["N", 0.3729, 0.1732, 0.642], ["Si", 0.0928, 0.979, 0.794], ["Al", 0.8634, 0.7569, 0.892], ["Si", 0.6705, 0.0214, 0.6525], ["O", 0.325, 0.6497, 0.9575], ["Al", 0.854, 0.5111, 0.8523], ["O", 0.3843, 0.7833, 0.7864], ["O", 0.0048, 0.4668, 0.9594], ["Al", 0.254, 0.8219, 0.8028], ["N", 0.0976, 0.446, 0.6827], ["N", 0.6893, 0.6513, 0.9115], ["N", 0.6933, 0.062, 0.6878], ["O", 0.8785, 0.0535, 0.9138], ["O", 0.4305, 0.5662, 0.7828], ["O", 0.5266, 0.0222, 0.639], ["Al", 0.0079, 0.8651, 0.9499], ["Al", 0.011, 0.8534, 0.8485], ["Si", 0.1273, 0.5271, 0.8337], ["O", 0.6086, 0.4138, 0.6792], ["O", 0.7155, 0.2217, 0.7756], ["O", 0.6038, 0.4311, 0.7938], ["O", 0.7014, 0.4791, 0.7436], ["N", 0.9155, 0.6794, 0.8645], ["O", 0.7355, 0.3808, 0.8299], ["Al", 0.0275, 0.8542, 0.6512], ["O", 0.8896, 0.4408, 0.7174], ["Al", 0.2784, 0.3803, 0.8662], ["O", 0.2787, 0.314, 0.6741], ["Si", 0.5705, 0.083, 0.7071], ["Si", 0.8421, 0.0805, 0.7081], ["Al", 0.1097, 0.168, 0.6621], ["Si", 0.6751, 0.6669, 0.9466], ["Al", 0.427, 0.6787, 0.8692], ["O", 0.188, 0.3358, 0.9603], ["O", 0.1031, 0.2973, 0.6377], ["O", 0.3065, 0.2258, 0.8718], ["N", 0.1674, 0.558, 0.751], ["Al", 0.4458, 0.344, 0.6599], ["O", 0.1503, 0.4603, 0.9084], ["N", 0.1875, 0.835, 0.643], ["O", 0.586, 0.0292, 0.8153], ["Al", 0.2532, 0.0651, 0.8905], ["N", 0.3558, 0.171, 0.96], ["O", 0.6166, 0.7762, 0.9583], ["O", 0.5075, 0.3664, 0.9128], ["Al", 0.0746, 0.5216, 0.7153], ["O", 0.0049, 0.9896, 0.7675], ["O", 0.9776, 0.8468, 0.8127], ["N", 0.1499, 0.1282, 0.8155], ["N", 0.8466, 0.2855, 0.9116], ["Al", 0.8611, 0.6152, 0.7586], ["O", 0.4981, 0.737, 0.7355]]}, "structure_after_r2scan": {"lattice_angstrom": [[9.567, 5.524, 0.0], [-9.567, 5.524, 0.0], [0.0, 0.0, 46.75]], "sites_fractional": [["Ga", 0.9985, 0.5029, 0.5984], ["Ga", 0.174, 0.8336, 0.6018], ["Ga", 0.007, 0.0055, 0.5999], ["Ga", 0.1612, 0.3312, 0.599], ["Ga", 0.3279, 0.6597, 0.6029], ["Ga", 0.3386, 0.1683, 0.6024], ["Ga", 0.5038, 0.5074, 0.6021], ["Ga", 0.6652, 0.8385, 0.6024], ["Ga", 0.4991, 0.9974, 0.5985], ["Ga", 0.6624, 0.3328, 0.5936], ["Ga", 0.8326, 0.6745, 0.6008], ["Ga", 0.8342, 0.1692, 0.5986], ["N", 0.1665, 0.6663, 0.5861], ["N", 0.3351, 0.0013, 0.5861], ["N", 0.1719, 0.1699, 0.5864], ["N", 0.3315, 0.4962, 0.5869], ["N", 0.4948, 0.8292, 0.5863], ["N", 0.4998, 0.339, 0.5859], ["N", 0.6686, 0.6746, 0.5867], ["N", 0.8369, 0.003, 0.5872], ["N", 0.6663, 0.1672, 0.5854], ["N", 0.83, 0.5039, 0.5869], ["N", 0.0044, 0.8359, 0.5872], ["N", 0.9966, 0.3352, 0.5851], ["Ga", 0.1685, 0.6679, 0.5449], ["Ga", 0.3329, 1.0, 0.5449], ["Ga", 0.1679, 0.1672, 0.5449], ["Ga", 0.3334, 0.5001, 0.5454], ["Ga", 0.4987, 0.8315, 0.5451], ["Ga", 0.4976, 0.3342, 0.5443], ["Ga", 0.6666, 0.668, 0.5453], ["Ga", 0.8335, 0.9991, 0.5451], ["Ga", 0.6663, 0.1653, 0.5435], ["Ga", 0.8342, 0.5023, 0.5442], ["Ga", 0.0014, 0.8338, 0.5453], ["Ga", 0.0001, 0.3337, 0.544], ["N", 0.0, 0.5, 0.5309], ["N", 0.1667, 0.8333, 0.5309], ["N", 0.0, 0.0, 0.5309], ["N", 0.1667, 0.3333, 0.5309], ["N", 0.3333, 0.6667, 0.5309], ["N", 0.3333, 0.1667, 0.5309], ["N", 0.5, 0.5, 0.5309], ["N", 0.6667, 0.8333, 0.5309], ["N", 0.5, 0.0, 0.5309], ["N", 0.6667, 0.3333, 0.5309], ["N", 0.8333, 0.6667, 0.5309], ["N", 0.8333, 0.1667, 0.5309], ["Ga", 0.0, 0.5, 0.489], ["Ga", 0.1667, 0.8333, 0.489], ["Ga", 0.0, 0.0, 0.489], ["Ga", 0.1667, 0.3333, 0.489], ["Ga", 0.3333, 0.6667, 0.489], ["Ga", 0.3333, 0.1667, 0.489], ["Ga", 0.5, 0.5, 0.489], ["Ga", 0.6667, 0.8333, 0.489], ["Ga", 0.5, 0.0, 0.489], ["Ga", 0.6667, 0.3333, 0.489], ["Ga", 0.8333, 0.6667, 0.489], ["Ga", 0.8333, 0.1667, 0.489], ["N", 0.1667, 0.6667, 0.4754], ["N", 0.3333, 1.0, 0.4754], ["N", 0.1667, 0.1667, 0.4754], ["N", 0.3333, 0.5, 0.4754], ["N", 0.5, 0.8333, 0.4754], ["N", 0.5, 0.3333, 0.4754], ["N", 0.6667, 0.6667, 0.4754], ["N", 0.8333, 1.0, 0.4754], ["N", 0.6667, 0.1667, 0.4754], ["N", 0.8333, 0.5, 0.4754], ["N", 0.0, 0.8333, 0.4754], ["N", 1.0, 0.3333, 0.4754], ["Ga", 0.1667, 0.6667, 0.4335], ["Ga", 0.3333, 1.0, 0.4335], ["Ga", 0.1667, 0.1667, 0.4335], ["Ga", 0.3333, 0.5, 0.4335], ["Ga", 0.5, 0.8333, 0.4335], ["Ga", 0.5, 0.3333, 0.4335], ["Ga", 0.6667, 0.6667, 0.4335], ["Ga", 0.8333, 1.0, 0.4335], ["Ga", 0.6667, 0.1667, 0.4335], ["Ga", 0.8333, 0.5, 0.4335], ["Ga", 0.0, 0.8333, 0.4335], ["Ga", 1.0, 0.3333, 0.4335], ["N", 0.0, 0.5, 0.4198], ["N", 0.1667, 0.8333, 0.4198], ["N", 0.0, 0.0, 0.4198], ["N", 0.1667, 0.3333, 0.4198], ["N", 0.3333, 0.6667, 0.4198], ["N", 0.3333, 0.1667, 0.4198], ["N", 0.5, 0.5, 0.4198], ["N", 0.6667, 0.8333, 0.4198], ["N", 0.5, 0.0, 0.4198], ["N", 0.6667, 0.3333, 0.4198], ["N", 0.8333, 0.6667, 0.4198], ["N", 0.8333, 0.1667, 0.4198], ["Ga", 0.0, 0.5, 0.3779], ["Ga", 0.1667, 0.8333, 0.3779], ["Ga", 0.0, 0.0, 0.3779], ["Ga", 0.1667, 0.3333, 0.3779], ["Ga", 0.3333, 0.6667, 0.3779], ["Ga", 0.3333, 0.1667, 0.3779], ["Ga", 0.5, 0.5, 0.3779], ["Ga", 0.6667, 0.8333, 0.3779], ["Ga", 0.5, 0.0, 0.3779], ["Ga", 0.6667, 0.3333, 0.3779], ["Ga", 0.8333, 0.6667, 0.3779], ["Ga", 0.8333, 0.1667, 0.3779], ["N", 0.1667, 0.6667, 0.3642], ["N", 0.3333, 1.0, 0.3642], ["N", 0.1667, 0.1667, 0.3642], ["N", 0.3333, 0.5, 0.3642], ["N", 0.5, 0.8333, 0.3642], ["N", 0.5, 0.3333, 0.3642], ["N", 0.6667, 0.6667, 0.3642], ["N", 0.8333, 1.0, 0.3642], ["N", 0.6667, 0.1667, 0.3642], ["N", 0.8333, 0.5, 0.3642], ["N", 0.0, 0.8333, 0.3642], ["N", 1.0, 0.3333, 0.3642], ["H", 0.3333, 1.0, 0.3424], ["H", 0.1667, 0.1667, 0.3424], ["H", 0.3333, 0.5, 0.3424], ["H", 0.5, 0.8333, 0.3424], ["H", 0.6667, 0.6667, 0.3424], ["H", 0.6667, 0.1667, 0.3424], ["H", 0.8333, 0.5, 0.3424], ["H", 0.0, 0.8333, 0.3424], ["H", 1.0, 0.3333, 0.3424], ["Ga", 0.9987, 0.4949, 0.9994], ["Ga", 0.1689, 0.836, 0.0018], ["Ga", 0.0023, 0.0037, 0.0031], ["Ga", 0.1665, 0.3306, 0.0006], ["Ga", 0.3324, 0.664, 0.9977], ["Ga", 0.3372, 0.1664, 0.001], ["Ga", 0.503, 0.4981, 0.0017], ["Ga", 0.6623, 0.8268, 0.9996], ["Ga", 0.4969, 0.9969, 0.0008], ["Ga", 0.6734, 0.3324, 0.9986], ["Ga", 0.8307, 0.6678, 0.0026], ["Ga", 0.8284, 0.1597, 0.9983], ["N", 0.1664, 0.6648, 0.012], ["N", 0.3336, 0.9996, 0.0154], ["N", 0.1712, 0.1693, 0.015], ["N", 0.3347, 0.4998, 0.0128], ["N", 0.4979, 0.8289, 0.0127], ["N", 0.5052, 0.3332, 0.0139], ["N", 0.6643, 0.666, 0.0153], ["N", 0.8286, 0.9938, 0.0131], ["N", 0.6634, 0.1627, 0.014], ["N", 0.8375, 0.503, 0.0134], ["N", 0.0004, 0.8331, 0.0146], ["N", 0.9989, 0.3291, 0.0137], ["Ga", 0.1666, 0.6659, 0.055], ["Ga", 0.3339, 0.0006, 0.0564], ["Ga", 0.1682, 0.168, 0.0563], ["Ga", 0.3334, 0.5002, 0.0552], ["Ga", 0.4996, 0.8327, 0.0552], ["Ga", 0.5013, 0.3331, 0.0556], ["Ga", 0.6662, 0.6671, 0.0565], ["Ga", 0.8318, 0.9995, 0.0554], ["Ga", 0.6661, 0.1664, 0.0553], ["Ga", 0.8338, 0.4997, 0.0555], ["Ga", 0.0003, 0.8333, 0.0563], ["Ga", 0.9995, 0.3323, 0.0553], ["N", 0.0, 0.5, 0.0692], ["N", 0.1667, 0.8333, 0.0692], ["N", 0.0, 0.0, 0.0692], ["N", 0.1667, 0.3333, 0.0692], ["N", 0.3333, 0.6667, 0.0692], ["N", 0.3333, 0.1667, 0.0692], ["N", 0.5, 0.5, 0.0692], ["N", 0.6667, 0.8333, 0.0692], ["N", 0.5, 0.0, 0.0692], ["N", 0.6667, 0.3333, 0.0692], ["N", 0.8333, 0.6667, 0.0692], ["N", 0.8333, 0.1667, 0.0692], ["Ga", 0.0, 0.5, 0.1111], ["Ga", 0.1667, 0.8333, 0.1111], ["Ga", 0.0, 0.0, 0.1111], ["Ga", 0.1667, 0.3333, 0.1111], ["Ga", 0.3333, 0.6667, 0.1111], ["Ga", 0.3333, 0.1667, 0.1111], ["Ga", 0.5, 0.5, 0.1111], ["Ga", 0.6667, 0.8333, 0.1111], ["Ga", 0.5, 0.0, 0.1111], ["Ga", 0.6667, 0.3333, 0.1111], ["Ga", 0.8333, 0.6667, 0.1111], ["Ga", 0.8333, 0.1667, 0.1111], ["N", 0.1667, 0.6667, 0.1248], ["N", 0.3333, 1.0, 0.1248], ["N", 0.1667, 0.1667, 0.1248], ["N", 0.3333, 0.5, 0.1248], ["N", 0.5, 0.8333, 0.1248], ["N", 0.5, 0.3333, 0.1248], ["N", 0.6667, 0.6667, 0.1248], ["N", 0.8333, 1.0, 0.1248], ["N", 0.6667, 0.1667, 0.1248], ["N", 0.8333, 0.5, 0.1248], ["N", 0.0, 0.8333, 0.1248], ["N", 1.0, 0.3333, 0.1248], ["Ga", 0.1667, 0.6667, 0.1667], ["Ga", 0.3333, 1.0, 0.1667], ["Ga", 0.1667, 0.1667, 0.1667], ["Ga", 0.3333, 0.5, 0.1667], ["Ga", 0.5, 0.8333, 0.1667], ["Ga", 0.5, 0.3333, 0.1667], ["Ga", 0.6667, 0.6667, 0.1667], ["Ga", 0.8333, 1.0, 0.1667], ["Ga", 0.6667, 0.1667, 0.1667], ["Ga", 0.8333, 0.5, 0.1667], ["Ga", 0.0, 0.8333, 0.1667], ["Ga", 1.0, 0.3333, 0.1667], ["N", 0.0, 0.5, 0.1804], ["N", 0.1667, 0.8333, 0.1804], ["N", 0.0, 0.0, 0.1804], ["N", 0.1667, 0.3333, 0.1804], ["N", 0.3333, 0.6667, 0.1804], ["N", 0.3333, 0.1667, 0.1804], ["N", 0.5, 0.5, 0.1804], ["N", 0.6667, 0.8333, 0.1804], ["N", 0.5, 0.0, 0.1804], ["N", 0.6667, 0.3333, 0.1804], ["N", 0.8333, 0.6667, 0.1804], ["N", 0.8333, 0.1667, 0.1804], ["Ga", 0.0, 0.5, 0.2222], ["Ga", 0.1667, 0.8333, 0.2222], ["Ga", 0.0, 0.0, 0.2222], ["Ga", 0.1667, 0.3333, 0.2222], ["Ga", 0.3333, 0.6667, 0.2222], ["Ga", 0.3333, 0.1667, 0.2222], ["Ga", 0.5, 0.5, 0.2222], ["Ga", 0.6667, 0.8333, 0.2222], ["Ga", 0.5, 0.0, 0.2222], ["Ga", 0.6667, 0.3333, 0.2222], ["Ga", 0.8333, 0.6667, 0.2222], ["Ga", 0.8333, 0.1667, 0.2222], ["N", 0.1667, 0.6667, 0.2359], ["N", 0.3333, 1.0, 0.2359], ["N", 0.1667, 0.1667, 0.2359], ["N", 0.3333, 0.5, 0.2359], ["N", 0.5, 0.8333, 0.2359], ["N", 0.5, 0.3333, 0.2359], ["N", 0.6667, 0.6667, 0.2359], ["N", 0.8333, 1.0, 0.2359], ["N", 0.6667, 0.1667, 0.2359], ["N", 0.8333, 0.5, 0.2359], ["N", 0.0, 0.8333, 0.2359], ["N", 1.0, 0.3333, 0.2359], ["H", 0.3333, 1.0, 0.2577], ["H", 0.1667, 0.1667, 0.2577], ["H", 0.3333, 0.5, 0.2577], ["H", 0.5, 0.8333, 0.2577], ["H", 0.6667, 0.6667, 0.2577], ["H", 0.6667, 0.1667, 0.2577], ["H", 0.8333, 0.5, 0.2577], ["H", 0.0, 0.8333, 0.2577], ["H", 1.0, 0.3333, 0.2577], ["Al", 0.1473, 0.6332, 0.659], ["Si", 0.3264, 0.9972, 0.9477], ["Al", 0.1668, 0.478, 0.9433], ["O", 0.8664, 0.126, 0.8142], ["Si", 0.5539, 0.4916, 0.8925], ["O", 0.8511, 0.7047, 0.6405], ["O", 0.4196, 0.0255, 0.6903], ["O", 0.807, 0.1708, 0.639], ["O", 0.9584, 0.1211, 0.6853], ["Al", 0.9919, 0.0709, 0.8866], ["N", 0.4345, 0.1683, 0.8286], ["Si", 0.8322, 0.3267, 0.9457], ["Si", 0.0585, 0.5045, 0.782], ["O", 0.9857, 0.7245, 0.7387], ["O", 0.6392, 0.2371, 0.7188], ["O", 0.0981, 0.6725, 0.6944], ["O", 0.5291, 0.7592, 0.8416], ["N", 0.6971, 0.349, 0.9584], ["Si", 0.6144, 0.8945, 0.7448], ["N", 0.1051, 0.6263, 0.8102], ["O", 0.1669, 0.9438, 0.8613], ["Al", 0.5304, 0.3299, 0.9463], ["Al", 0.5214, 0.8369, 0.8101], ["Al", 0.0351, 0.2058, 0.8234], ["N", 0.813, 0.1716, 0.9599], ["Al", 0.2545, 0.4628, 0.6687], ["O", 0.1355, 0.0955, 0.9127], ["Al", 0.7209, 0.3592, 0.7926], ["O", 0.4261, 0.9377, 0.9632], ["N", 0.5256, 0.5272, 0.6421], ["Si", 0.7787, 0.1069, 0.9252], ["Si", 0.5124, 0.6246, 0.7126], ["O", 0.6083, 0.9847, 0.9233], ["N", 0.2616, 0.535, 0.849], ["O", 0.4221, 0.7721, 0.901], ["O", 0.4206, 0.5153, 0.8856], ["O", 0.1668, 0.8783, 0.9624], ["O", 0.9922, 0.4912, 0.6377], ["O", 0.2018, 0.9276, 0.7875], ["O", 0.9802, 0.7961, 0.917], ["N", 0.6624, 0.8996, 0.7798], ["O", 0.389, 0.5922, 0.6899], ["O", 0.6156, 0.4615, 0.8641], ["N", 0.345, 0.9991, 0.9131], ["O", 0.538, 0.9815, 0.7362], ["Al", 0.5767, 0.5204, 0.7653], ["Al", 0.5043, 0.6828, 0.6565], ["N", 0.1055, 0.3966, 0.806], ["O", 0.9094, 0.9028, 0.8719], ["Al", 0.4767, 0.8028, 0.9382], ["N", 0.3638, 0.3651, 0.8307], ["O", 0.8228, 0.7286, 0.9644], ["Al", 0.5446, 0.3667, 0.831], ["O", 0.0458, 0.0123, 0.6396], ["Si", 0.4673, 0.0391, 0.8369], ["Al", 0.8141, 0.8724, 0.7641], ["Al", 0.8009, 0.2972, 0.7434], ["O", 0.7448, 0.687, 0.7684], ["Al", 0.7264, 0.0836, 0.7942], ["Si", 0.987, 0.7253, 0.7049], ["O", 0.0333, 0.0231, 0.9642], ["Al", 0.7023, 0.597, 0.6665], ["O", 0.5563, 0.5061, 0.9626], ["Al", 0.4727, 0.9594, 0.8966], ["O", 0.0267, 0.8681, 0.6887], ["O", 0.3413, 0.8775, 0.8344], ["O", 0.8715, 0.1947, 0.7323], ["O", 0.4874, 0.4992, 0.7321], ["Al", 0.717, 0.4246, 0.7084], ["Al", 0.9963, 0.3457, 0.886], ["Si", 0.2908, 0.1839, 0.8338], ["Al", 0.3418, 0.6366, 0.7618], ["N", 0.7618, 0.9198, 0.7282], ["N", 0.8897, 0.4645, 0.7738], ["Al", 0.3102, 0.4716, 0.8122], ["N", 0.3102, 0.6261, 0.6428], ["O", 0.5409, 0.0618, 0.8679], ["Al", 0.3615, 0.0083, 0.6553], ["Al", 0.1777, 0.1714, 0.9462], ["N", 0.6442, 0.86, 0.6418], ["Al", 0.9699, 0.3315, 0.6552], ["O", 0.634, 0.6886, 0.6879], ["O", 0.9808, 0.4498, 0.8574], ["O", 0.8295, 0.608, 0.6927], ["N", 0.0592, 0.239, 0.866], ["N", 0.3799, 0.1728, 0.6409], ["Si", 0.0791, 0.9642, 0.7947], ["Al", 0.8504, 0.7416, 0.8919], ["Si", 0.6649, 0.0162, 0.653], ["O", 0.3182, 0.6431, 0.957], ["Al", 0.8427, 0.4941, 0.8526], ["O", 0.3712, 0.7715, 0.7864], ["O", 0.9975, 0.4592, 0.9591], ["Al", 0.2407, 0.8087, 0.8032], ["N", 0.0951, 0.444, 0.6822], ["N", 0.6761, 0.6402, 0.9114], ["N", 0.685, 0.0552, 0.6881], ["O", 0.8693, 0.0434, 0.9136], ["O", 0.4189, 0.5529, 0.7822], ["O", 0.5211, 0.0149, 0.6389], ["Al", 0.0006, 0.8617, 0.949], ["Al", 0.9991, 0.8344, 0.8489], ["Si", 0.1154, 0.5141, 0.8334], ["O", 0.6062, 0.4088, 0.6787], ["O", 0.7021, 0.2081, 0.7752], ["O", 0.5955, 0.4213, 0.7938], ["O", 0.6933, 0.4704, 0.7433], ["N", 0.8978, 0.6609, 0.8645], ["O", 0.7245, 0.3669, 0.83], ["Al", 0.025, 0.8494, 0.6523], ["O", 0.8818, 0.4301, 0.7161], ["Al", 0.2668, 0.3678, 0.8655], ["O", 0.2726, 0.3084, 0.6723], ["Si", 0.5621, 0.076, 0.7076], ["Si", 0.8317, 0.0717, 0.709], ["Al", 0.099, 0.1632, 0.6625], ["Si", 0.6672, 0.6593, 0.9464], ["Al", 0.4142, 0.667, 0.8686], ["O", 0.182, 0.3297, 0.9599], ["O", 0.0889, 0.2853, 0.6369], ["O", 0.2887, 0.2075, 0.8705], ["N", 0.1574, 0.5465, 0.7509], ["Al", 0.4434, 0.3397, 0.6598], ["O", 0.139, 0.4485, 0.9084], ["N", 0.1843, 0.8317, 0.6429], ["O", 0.5765, 0.0206, 0.8156], ["Al", 0.2433, 0.0509, 0.8895], ["N", 0.3494, 0.1651, 0.9598], ["O", 0.6089, 0.769, 0.9582], ["O", 0.4914, 0.3561, 0.913], ["Al", 0.0665, 0.5128, 0.7155], ["O", 0.991, 0.9756, 0.7683], ["O", 0.9644, 0.83, 0.8131], ["N", 0.1371, 0.1133, 0.8158], ["N", 0.8365, 0.276, 0.9111], ["Al", 0.8502, 0.6047, 0.7594], ["O", 0.4875, 0.729, 0.7355]]}, "definitions": "The barrier for holes is the channel's valence edge less the insulator's, and that for electrons is the insulator's conduction edge less the channel's. By our own rule, the glass's valence edge passes over one filled level for every 20 anions, which in oxides usually puts it 0.2 to 0.7 eV under the highest, and with nitrogen can put it further. Its conduction edge passes over up to as many empty levels that are spread over fewer than ten atoms.", "run_times": ["r²SCAN and HSE06 on the channel's crystal (4 atoms): 11 s on 16 vCPUs (Intel Xeon).", "melt, quench and vibrations of the glass with PET-MAD, 6 runs (129 atoms): 1,195 to 3,846 s each on 4 vCPUs (AMD EPYC, Intel Xeon).", "r²SCAN relaxation of the glass in the DFT code, 6 runs (129 atoms): 140 to 285 s each on 16 vCPUs (AMD EPYC, Intel Xeon).", "levels of the glass in the DFT code, once with HSE06 and twice with dielectric-dependent PBE0, 6 runs (129 atoms): 256 to 453 s each on 16 vCPUs (AMD EPYC, Intel Xeon).", "melt and quench of the insulator on the channel with PET-MAD, 10 runs (305 atoms): 853 to 3,348 s each on 16 vCPUs (AMD EPYC, Intel Xeon).", "r²SCAN relaxation of the stack in the DFT code, 10 runs (395 atoms): 332 to 582 s each on 16 vCPUs (AMD EPYC, Intel Xeon)."]}